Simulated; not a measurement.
{"molecule": "Zr(SH)2", "what": "The cross section and rate for the ionisation of bis(sulfanyl)zirconium by electrons, with its polarisability, in the gas", "formula": "H2S2Zr", "ligands": {"SH": "sulfanyl"}, "about": "Each species is calculated as one molecule in vacuum, in its lowest form found. Molecules are chosen to fill series, and some have never been made.", "series": ["The ions of M(SH)2, in the gas", "The ions of ZrX2, in the gas", "The ions of Zr(SH)ₙ, in the gas"], "method": {"structure": "The lowest form found of the neutral, a triplet, from starts that the learned potential OrbMol-v2 proposed. It was relaxed in ωB97X-D3(BJ), in PySCF.", "cross_section": "The binary-encounter-Bethe (BEB) model of Kim and Rudd (Phys. Rev. A 50, 3954), a formula with no fitted constant, on the binding and kinetic energies of Hartree–Fock orbitals from PySCF 2.15.1. Those are in def2-TZVP. The level with the largest share (97%) of the orbital that ωB97X-D3(BJ)'s ion lacks is moved to ωB97M-V's vertical ionisation energy, as is any that lies above that, and the others keep Hartree–Fock's energies, which are often too deep. The rates depend strongly on those levels, so they're rougher than the peak. It's the total over all the ions that a collision gives, but leaves out excitation followed by autoionisation. Orbitals of like energies are listed together. Atoms beyond Ne have that basis uncontracted, and SBKJC core potentials, after Huo and Kim (Chem. Phys. Lett. 319, 576). Ionisation from those cores is left out.", "on_G₀W₀'s_levels": "The same sum, on ωB97X-D3(BJ)'s orbitals in that basis, with their binding energies from PySCF's G₀W₀ (density-fitted, by analytic continuation), and with no level moved. Each estimates a band of the photoelectron spectrum, without spin–orbit coupling, though beyond about 20 eV a real band often breaks up into satellites. Levels that DFT puts deeper than 40 eV only keep DFT's energies, and are marked so. A level's make-up is Löwdin's, in the free atoms' orbitals. Each spin has levels of its own, which only roughly stand for the ion's multiplets.", "dipole_and_polarisability": "ωB97M-V without its VV10 term, in PySCF, with all electrons in x2c-TZVPPall and diffuse functions. The polarisability is the electronic part alone, from the dipole in small static fields."}, "checks_against_measurements": ["On 1 measured peak cross section of a transition metal's compound, BEB on Hartree–Fock's levels is off by 0.30 Å² (2.0%), but that is too few to judge. BEB on G₀W₀'s levels is off by 9.7%.", "The rates, and the cross sections away from the peak, aren't checked.", "On 23 measured first photoelectron bands of transition metals' compounds (mostly closed shells), G₀W₀ is off by a mean of 0.25 eV (2.6%) and at most 0.7 eV, which passes the limit of 5% that was set beforehand. Their deeper levels aren't checked.", "On 16 measured polarisabilities (of hydrides, halides, three metallocenes and OsO4), ωB97M-V is off by a mean of 0.31 Å³ (3.6%), which passes the limit of 6% that was set beforehand, as do its trends. It had no case like this one, so this counts as unchecked."], "doubts": ["Some of these results are doubtful; see the notes after them."], "vertical_ionisation_energy_eV": {"ωB97M-V": 6.97, "PBE0-D3(BJ)": 7.07, "r²SCAN-D4": 7.09, "B2GP-PLYP-D3(BJ)": 7.04, "CCSD(T)": 7.11}, "Hartree–Fock_orbitals_[binding_eV,kinetic_eV,electrons]": [[7.7, 19.5, 1, "moved to the ionisation energy"], [9.2, 37.3, 1], [10.2, 17.1, 2], [10.5, 17.3, 2], [10.7, 22.1, 2], [11.8, 20.9, 2], [14.5, 18.2, 4], [25.4, 13.1, 3], [25.7, 12.3, 1], [40.3, 41.1, 3], [42.4, 40.3, 3], [67.9, 27.8, 1], [69.5, 27.4, 1]], "BEB_cross_section_Å²": {"8 eV": 0.219, "10 eV": 0.694, "12 eV": 1.95, "15 eV": 4.27, "20 eV": 7.61, "30 eV": 11.2, "50 eV": 13.3, "70 eV": 13.3, "100 eV": 12.4, "200 eV": 9.24, "500 eV": 5.19, "1000 eV": 3.09}, "its_peak": {"eV": 58, "Å²": 13.5}, "BEB_rate_coefficient_for_Maxwellian_electrons_m³_per_s": {"kT = 2 eV": {"value": 1.1e-15, "with_the_methods'_highest_and_lowest_ionisation_energies": [1e-15, 1.1e-15]}, "kT = 3 eV": {"value": 6.3e-15, "with_the_methods'_highest_and_lowest_ionisation_energies": [6.1e-15, 6.3e-15]}, "kT = 5 eV": {"value": 3e-14, "with_the_methods'_highest_and_lowest_ionisation_energies": [3e-14, 3e-14]}, "kT = 10 eV": {"value": 1.2e-13, "with_the_methods'_highest_and_lowest_ionisation_energies": [1.2e-13, 1.2e-13]}}, "on_G₀W₀'s_levels": {"G₀W₀_levels_[binding_eV,kinetic_eV,electrons,make-up]": [[7.2, 21.1, 1, "47% Zr 5s, 45% Zr 4d"], [7.4, 36.4, 1, "94% Zr 4d"], [9.8, 17.4, 2, "96% S 3p"], [10.1, 18.0, 2, "81% S 3p"], [10.2, 22.6, 2, "89% S 3p"], [11.1, 21.2, 2, "78% S 3p"], [13.8, 18.3, 4, "55% S 3p, 25% H 1s"], [21.7, 13.0, 4, "70% S 3s"], [36.3, 40.8, 3, "99% Zr 4p"], [37.4, 40.5, 3, "99% Zr 4p"], [60.7, 27.8, 2, "99% Zr 4s", "DFT's"]], "BEB_cross_section_Å²": {"8 eV": 0.226, "10 eV": 0.901, "12 eV": 2.57, "15 eV": 5.19, "20 eV": 8.74, "30 eV": 12.7, "50 eV": 14.9, "70 eV": 14.8, "100 eV": 13.7, "200 eV": 10.1, "500 eV": 5.66, "1000 eV": 3.36}, "its_peak": {"eV": 57, "Å²": 15.0}, "BEB_rate_coefficient_for_Maxwellian_electrons_m³_per_s": {"kT = 2 eV": 1.4e-15, "kT = 3 eV": 7.6e-15, "kT = 5 eV": 3.6e-14, "kT = 10 eV": 1.4e-13}, "agreement": "Its first level, at 7.20 eV, is 3% above ωB97M-V's vertical ionisation energy. Its peak is 11% above that on Hartree–Fock's levels, and its rate at kT = 3 eV is 22% above theirs."}, "in_ωB97M-V": {"dipole_moment_D": 3.1, "mean_polarisability_Å³": 17.5}, "atoms_in_ωB97X-D3(BJ)_Å": "Zr 0.000 0.000 0.000; S -0.574 -1.474 -1.827; H -1.677 -1.821 -1.124; S 1.857 1.495 0.394; H 1.282 1.799 1.580", "notes_on_the_results": {"doubts": ["The singlet of Zr(SH)2 lies too close to its triplet to be sure of its spin."]}, "run_times": ["ωB97X-D3(BJ) relaxations of a neutral species, with its vibrations, and its single points in four functionals and with spin–orbit coupling, and its ions at that structure, its Hartree–Fock orbitals and its dipole in small fields, in PySCF (5 atoms): 899 s on 4 vCPUs (AMD EPYC).", "ωB97X-D3(BJ) single points of a neutral and its cation, with the neutral's Hartree–Fock orbitals and G0W0 levels, in PySCF (5 atoms): 55 s on 4 vCPUs (Intel Xeon)."]}